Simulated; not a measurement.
{"formula": "Ca3Pt7B2", "space_group": "R-3m", "property": "relaxed structure and formation energy", "method": {"name": "r²SCAN", "program": "our DFT code", "known_error": "On alloys and other crystals with few anions or none in our tests, it missed measured formation enthalpies by 0.05 eV per atom and volumes by 1.5% on average. Its competing phases and elements may have used any of our builds. Put on one zero, their energies agreed within 0.13 meV per atom in nine of ten, but about one magnetic run in fifty ended in another state."}, "notes": ["A learned potential took the relaxation's first steps, and DFT finished it. No distortion of lower symmetry was looked for, except any that an order of spins or orbitals brings, so the crystal may be unstable against one.", "The values with spin–orbit coupling rest on a further run, with no atom moved. All the others leave it out. In our tests on six compounds, our DFT code and VASP differed by 0.01 eV per atom on average in the coupling's effect on the formation energy.", "The hull is built from a list of measured and predicted phases of these elements, in the same method. Most of those were relaxed by a learned potential and then loosely by DFT, which in a few left the potential's cell as it was.", "In our tests the cohesive energies of 22 transition metals missed by 0.4 eV per atom on average, and a compound carries its elements' errors in proportion.", "The states at the Fermi level are averaged over about 0.1 eV.", "A label such as Ca1 counts that element's sites, in the structure's order.", "The formation energy is relative to fcc Ca, fcc Pt and α-rhombohedral B.", "Our list of phases has no other structure of this formula, so none was compared."], "values": {"formation_energy_eV_per_atom": -0.917, "energy_above_hull_meV_per_atom": 0, "cohesive_energy_eV_per_atom": 5.78, "band_gap_eV": 0.0, "states_at_fermi_level_per_eV_per_atom": 0.19, "unenhanced_sommerfeld_coefficient_mJ_per_K2_per_mol_of_atoms": 0.45, "density_g_per_cm3": 12.65, "volume_Å3_per_atom": 16.49, "magnetic_order": "none", "formation_energy_with_spin_orbit_eV_per_atom": -0.889, "band_gap_with_spin_orbit_eV": 0.0, "states_at_fermi_level_with_spin_orbit_per_eV_per_atom": 0.2, "dimensions_of_bonding": 3, "is_polar": false, "nearest_neighbours_Å": {"Pt–B": 2.16, "Pt–Pt": 2.73, "Ca–Pt": 3.13}, "neighbours": {"Ca1": "12 Pt at 3.13 Å, 6 B at 3.17 Å and 2 Ca at 3.28 Å", "Ca2": "12 Pt (3 at 3.21, 3 at 3.23 and 6 at 3.27 Å) and 4 Ca (1 at 3.28 and 3 at 3.33 Å)", "Pt1": "6 Pt at 2.78 Å and 6 Ca at 3.21 Å [icosahedron]", "Pt2": "2 B at 2.16 and 2.20 Å (93° apart), 6 Pt at 2.73 to 3.00 Å and 5 Ca (2 at 3.13, 1 at 3.23 and 2 at 3.27 Å)", "B": "6 Pt (3 at 2.16 and 3 at 2.20 Å) and 3 Ca at 3.17 Å"}, "lowest_mixture_of_other_formulas": [{"formula": "CaPt3B", "space_group": "P-6m2", "share_of_atoms": 0.417, "formation_energy_eV_per_atom": -0.795, "structure_is_from": "OQMD"}, {"formula": "CaPt2B", "space_group": "P6_422", "share_of_atoms": 0.333, "formation_energy_eV_per_atom": -0.874, "structure_is_from": "OQMD"}, {"formula": "CaPt2", "space_group": "Fd-3m", "share_of_atoms": 0.25, "formation_energy_eV_per_atom": -1.024, "structure_is_from": "the Materials Project"}], "energy_above_that_mixture_meV_per_atom": -39}, "structure": {"cell": {"a": 5.49, "c": 22.737}, "sites": [["Ca", "3a", 0, 0, 0], ["Ca", "6c", 0, 0, 0.144], ["Pt", "3b", 0, 0, 0.5], ["Pt", "18h", 0.1656, 0.8344, 0.3992], ["B", "6c", 0, 0, 0.3316]], "relaxed_in": "r²SCAN", "before_relaxation": {"source": "a calculated one, made by putting other elements into a structure from the Materials Project or the Crystallography Open Database and relaxing it with the learned potential PET-OMat", "space_group": "R-3m", "cell": {"a": 5.545, "c": 22.835}, "sites": [["Ca", "3a", 0, 0, 0], ["Ca", "6c", 0, 0, 0.1437], ["Pt", "3b", 0, 0, 0.5], ["Pt", "18h", 0.1657, 0.8343, 0.3991], ["B", "6c", 0, 0, 0.3314]]}}, "notes_on_the_results": {"notes": ["The relaxed crystal is itself among the listed phases, one built by analogy with a form of Ca₃Ni₇B₂.", "No lower state came from starting with parallel spins.", "Its electrons could fill whole bands, but these overlap the next by at least 0.71 eV."]}, "run_times": {"relaxation_and_ground_state": ["The learned potential PET-MAD, first guess at the structure, which DFT may not use (12 atoms): 12 s on 4 vCPUs (AMD EPYC).", "Our DFT code, r²SCAN single point, 5 runs (12 atoms): from 13 s (196 k-points, light settings) to 29 s (500 k-points) on 4 vCPUs (AMD EPYC), summing to 94 s.", "Our DFT code, r²SCAN relaxation (12 atoms, 196 k-points, 5 steps): 8 s on 16 vCPUs (AMD EPYC).", "Our DFT code, r²SCAN single point with band energies, 2 runs (12 atoms, 245 k-points): 15 s (bands at 150 k-points) and 17 s (bands at 524 k-points) on 16 vCPUs (AMD EPYC).", "Our DFT code, r²SCAN single point with band energies, 2 runs (12 atoms, 245 k-points): 13 s (bands at 19 k-points) and 14 s (bands at 8 k-points) on 4 vCPUs (AMD EPYC).", "Our DFT code, r²SCAN single point with density of states (12 atoms, 108 k-points, 864-point k-mesh for the density of states): 10 s on 16 vCPUs (AMD EPYC).", "Our DFT code, r²SCAN+SOC single point with density of states (12 atoms, 108 k-points, 864-point k-mesh for the density of states): 26 s on 16 vCPUs (Intel Xeon).", "Together these used 29 vCPU-minutes."]}}